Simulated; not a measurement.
{"formula": "Ca3PdSn3Ge2", "space_group": "P-62m", "property": "Mössbauer parameters", "of": {"nucleus": "119Sn"}, "method": {"name": "r²SCAN", "program": "dft", "known_error": "In our tests its isomer shifts missed 27 measured ones by 0.12 mm/s on average, and its splittings were typically a quarter off, and too large for tin(II)."}, "notes": ["The parameters are for atoms at rest. Velocities are for the γ ray of 23.87 keV. The splitting has the sign of eQVzz, for the excited level's tabulated quadrupole moment Q of −132 mb (Stone, IAEA, INDC(NDS)-0833, 2021).", "The isomer shift is against CaSnO₃ or SnO₂, from the density at the nucleus by a straight line that is fitted to the measured shifts of 27 sites. How well it ranks similar crystals hasn't been tested.", "Spin–orbit coupling is left out, which can move the gradients at and beside Sn. In our tests it moved some heavy elements' by next to nothing, and Bi's in Bi₂Se₃ by over half."], "values": {"sites": {"Sn": {"isomer_shift_mm_per_s": 2.16, "quadrupole_splitting_mm_per_s": 1.15, "Vzz_1e21_V_per_m2": -13.9, "asymmetry": 0.11, "Vzz_axis": "along c"}}}, "structure": {"cell": {"a": 7.47, "c": 4.414}, "sites": [["Ca", "3f", 0.4097, 0, 0], ["Pd", "1a", 0, 0, 0], ["Sn", "3g", 0.7559, 0, 0.5], ["Ge", "2d", "1/3", "2/3", 0.5]], "relaxed_in": "r²SCAN", "starting_structure": "a calculated one from the Alexandria database"}, "ground_state": {"method": "r²SCAN", "program": "dft", "energy_above_hull_meV_per_atom": 24, "magnetic_order": "none"}, "notes_on_the_results": {"notes": ["By Löwdin's projections, Sn's valence shell holds 1.44 s and 2.73 p electrons, of which the p orbital along the axis of Vzz holds 1.09 electrons, and the two across it 0.82 each on average. These counts move charge from anions to cations, so they compare only between sites with like neighbours, and to about 0.03 electron. In our tests such counts followed large changes of a gradient, but not always those of about 10%. In a few test crystals an s electron was worth about +3.6 mm/s of shift, and a p electron −0.4."]}, "run_times": {"this_property": ["r²SCAN single point with electric field gradients (9 atoms, 2,299 k-points): 22 s on 16 vCPUs (AMD EPYC).", "r²SCAN single point with electric field gradients (9 atoms, 1,215 k-points): 53 s on 4 vCPUs (AMD EPYC).", "r²SCAN single point (9 atoms, 539 k-points): 38 s on 4 vCPUs (AMD EPYC).", "Together these used 12 vCPU-minutes."]}}